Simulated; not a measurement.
{"formula": "Mg", "space_group": "P6_3/mmc", "property": "the thermal expansion, the Grüneisen parameter, and the volume and bulk modulus when warm", "method": {"name": "quasi-harmonic phonons, starting from the crystal as relaxed in r²SCAN", "program": "The DFT code; the learned potential PET-OMAD; the learned potential PET-MAD; the learned potential PET-OMat", "settings": {"functional": "r2SCAN", "axes": false}, "run_in": "r²SCAN", "by_quantity": ["bulk modulus: r²SCAN, Reuss's bound at 300 K", "Grüneisen parameter: r²SCAN, quasi-harmonic to first order, at 300 K", "heat capacity: r²SCAN, quasi-harmonic to first order, at constant pressure, with the electrons' part, if any, at 300 K", "linear thermal expansion: r²SCAN, quasi-harmonic to first order, at 300 K; a mean over directions"], "in_general": "Phonons at a few wavevectors are calculated with the crystal pulled and pushed, after relaxing it in the chosen functional. Grüneisen's relation gives the expansion, at the volume of 0 K. Further anharmonicity and magnetic disorder are left out. For 50 simple crystals at 300 K, PBEsol and r²SCAN were typically 5–10% off measurement, and one time in ten a quarter off (Adachi, 2009; Corruccini and Gniewek, 1961; others). The DFT code gives the forces and stresses. Our own scripts take the compliance and the phonons by finite differences, and sum over the modes. Learned potentials, on structures that they relaxed, usually guide the choice of wavevectors and swelling.", "caveats": ["Learned potentials only chose its wavevectors and screened its stability.", "Here the full approximation takes each frequency as a straight line in the strain. In our test on seven cubic crystals, a fifth to a third of its rise over the first-order value came from that simplification.", "This first-order formula was chosen here over the full quasi-harmonic one because it matched measured expansions better, and this crystal may have been among those compared."]}, "caution": "Some of these results are doubtful; see the notes after them.", "values": {"mean_linear_thermal_expansion_at_300_K_by_r²SCAN_in_10⁻⁶/K": 21.0, "mean_linear_thermal_expansion_from_300_to_1000_K_by_r²SCAN_in_10⁻⁶/K": null, "mean_Grüneisen_parameter_at_300_K_by_r²SCAN": 1.41, "thermal_pressure_coefficient_at_300_K_by_r²SCAN_in_MPa/K": 2.42, "Reuss_bulk_modulus_at_300_K_by_r²SCAN_in_GPa": "36.9 (and 39.5 at 0 K without vibrations)", "heat_capacity_at_constant_pressure_at_300_K_by_r²SCAN_in_J/(K·mol_of_atoms)": 24.3, "volume_at_300_K_with_vibrations_by_r²SCAN_in_Å³_per_atom": "23.07 (and 22.58 without them)", "mean_linear_thermal_expansion_at_300_K_in_the_full_quasi-harmonic_approximation_by_r²SCAN_in_10⁻⁶/K": 22.9, "share_of_the_positive_part_of_the_expansion_at_300_K_that_modes_with_a_negative_Grüneisen_parameter_cancel_by_r²SCAN_in_%": 0}, "structure": {"cell": {"a": 3.18, "c": 5.156}, "sites": [["Mg", "2c", "1/3", "2/3", 0.25]], "relaxed_in": "r²SCAN", "starting_structure": "a measured one from the Crystallography Open Database"}, "notes_on_the_results": {"notes": ["Thermal expansion, quasi-harmonic to first order, in the DFT code with r²SCAN. The phonons are frozen waves at 4 special wavevectors, in supercells of up to 8 atoms, with the crystal pulled and pushed by up to 0.8%. The wavevectors were chosen by the learned potentials PET-OMAD and PET-MAD, which give 25.9 and 19.8 × 10⁻⁶/K for the mean coefficient, on structures that the potentials relaxed and DFT didn't. In our tests such a set typically missed a denser one's mean coefficient by 1%, and one time in ten by 4%.", "At 300 K the mean linear coefficient is 21.0 × 10⁻⁶/K. The mean coefficient is 13.0 at 100 K, 19.3 at 200 K, 21.7 at 400 K, 22.0 at 500 K and 22.4 at 700 K. By 1000 K its mean length has changed by over 1.7%, beyond which this first-order theory isn't trusted. At face value, and if the crystal stays solid, it gives 22.7 at 1000 K, 22.9 at 1300 K and an average of 22.2 from 300 to 1000 K, which isn't counted as a result. The modes and the stiffness are kept as at 0 K, so a real crystal's coefficient usually rises further when hot.", "At 300 K the coefficient is the mean Grüneisen parameter, 1.41, times the heat capacity, 1.72 J/(K cm³), over three times the bulk modulus, 38.4 GPa by Reuss's bound, all at the volume that zero-point motion gives at 0 K. The first two multiply to the thermal pressure coefficient, by which the pressure rises at fixed volume: 2.42 MPa/K. The full quasi-harmonic approximation, which lets the crystal soften as it swells, gives 22.9 × 10⁻⁶/K, which is no surer. Here the full approximation takes each frequency as a straight line in the strain. In our test on seven cubic crystals, a fifth to a third of its rise over the first-order value came from that simplification.", "The lowest third of the modes, at 124 cm⁻¹ on average, have a Grüneisen parameter of 1.23, and add 6.3 × 10⁻⁶/K to the mean coefficient. For the middle third (181 cm⁻¹) those are 1.46 and 7.2, and for the highest (232 cm⁻¹) 1.56 and 7.4. In our test, a finer set of wavevectors typically moved such a parameter by under 0.1, but by up to 0.4, and a frequency by up to 6%. The electrons add 0.1 × 10⁻⁶/K to the mean coefficient. No mode at these wavevectors has a negative Grüneisen parameter.", "Zero-point motion changes the static crystal's volume by +0.88%, and warming to 300 K by a further +1.28%, which makes 23.07 Å³ per atom. That takes the bulk modulus from the static crystal's 39.5 GPa to 36.9. The heat capacity at 300 K is 23.6 J/(K·mol of atoms) at constant volume, and 24.3 at constant pressure. Of each, 0.2 is the electrons'.", "The calculated modes' frequencies follow, in cm⁻¹ at the volume of 0 K, with each one's Grüneisen parameter under an even pressure in brackets. At q = (0, 0, 1/4), which stands for 6.2% of the zone: 2 × 56 (1.18), 102 (1.65), 2 × 125 (1.11), 239 (1.68). At q = (1/4, 0, 1/4), which stands for 37.5% of the zone: 104 (1.14), 116 (1.29), 159 (1.33), 183 (1.57), 185 (1.50), 238 (1.58). At q = (1/2, 0, 1/4), which stands for 18.8% of the zone: 142 (1.17), 150 (1.27), 189 (1.36), 195 (1.47), 243 (1.62), 253 (1.66). At q = (1/4, 1/4, 1/4), which stands for 37.5% of the zone: 140 (1.21), 163 (1.39), 195 (1.48), 202 (1.46), 234 (1.56), 242 (1.57). Here q is in the reciprocal axes of the conventional cell.", "In DFT the crystal is stable at the wavevectors that were calculated, near the volume that zero-point motion gives it, and hasn't been tested elsewhere. The electrons are smeared by 0.25 eV, which can hide an instability that comes from states near the Fermi level. The crystal is stable throughout the zone in the learned potentials PET-OMAD, PET-MAD and PET-OMat, on structures that the potentials relaxed and DFT didn't. Left out are defects, melting and other changes of phase, and any anharmonicity beyond the modes' shift with strain. In our test the first-order coefficient in plain r²SCAN was 14 to 32% too low for Li, Na, K, Mg and Al."], "on_the_method": {"caveats": ["The crystal is stable throughout the zone in the learned potentials PET-OMAD, PET-MAD and PET-OMat, on structures that the potentials relaxed and DFT didn't. Left out are defects, melting and other changes of phase, and any anharmonicity beyond the modes' shift with strain. In our test the first-order coefficient in plain r²SCAN was 14 to 32% too low for Li, Na, K, Mg and Al.", "The wavevectors were chosen by the learned potentials PET-OMAD and PET-MAD, which give 25.9 and 19.8 × 10⁻⁶/K for the mean coefficient, on structures that the potentials relaxed and DFT didn't. In our tests such a set typically missed a denser one's mean coefficient by 1%, and one time in ten by 4%.", "For the middle third (181 cm⁻¹) those are 1.46 and 7.2, and for the highest (232 cm⁻¹) 1.56 and 7.4. In our test, a finer set of wavevectors typically moved such a parameter by under 0.1, but by up to 0.4, and a frequency by up to 6%."]}}, "run_times": {"this_calculation": ["The learned potential PET-OMAD, relaxation, and quasi-harmonic phonons in supercells (2-atom unit cell): 25 s on 4 vCPUs (AMD EPYC).", "The learned potential PET-MAD, relaxation, and quasi-harmonic phonons in supercells (2-atom unit cell): 37 s on 4 vCPUs (AMD EPYC).", "The learned potential PET-OMat, relaxation, and quasi-harmonic phonons in supercells (2-atom unit cell): 19 s on 4 vCPUs (AMD EPYC).", "r²SCAN single point, 20 runs: from 3 s (2 atoms, 5,733 k-points) to 20 s (8 atoms, 180 k-points, 550 eV cutoff) on 4 vCPUs, summing to 4.1 min.", "Together these used 22 vCPU-minutes."]}}